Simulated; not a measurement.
{"material": "amorphous In₆₂Zn₂₅Si₁₃ oxide", "nominal_atomic_percent": {"In": 25.41, "O": 59.02, "Si": 5.33, "Zn": 10.25}, "how_its_cells_were_made": "The learned potential PET-MAD-S 1.6 cooled 6 melts of about 101 atoms (starting temperature 3000 to 3600 K) at 66 to 220 K/ps, with its pressure corrected to DFT's, to 45% of their starting temperature, and then to 300 K in a few ps. VASP, in r²SCAN+rVV10 without spin, then relaxed each glass's atoms and volume at 0 K. Springs kept the hot anions from pairing. So fast a quench leaves more disorder than a real glass has, and the composition may really crystallise or unmix.", "cell": "Number 6 of 6. One cell's values scatter about the glass's.", "atoms_in_the_cell": {"In": 26, "O": 60, "Si": 5, "Zn": 11}, "structure": {"method": "A learned potential's quench, last relaxed in r²SCAN+rVV10 by our DFT code.", "cubic_cell_side_angstrom": 10.958, "positions_angstrom": {"In": [[9.29, 4.66, 5.57], [0.26, 1.57, 5.32], [4.45, 7.62, 7.01], [0.87, 0.73, 10.68], [1.0, 3.79, 8.33], [9.24, 3.65, 10.64], [7.58, 7.96, 7.02], [2.96, 3.54, 0.41], [4.87, 10.92, 6.41], [2.74, 0.39, 2.99], [4.02, 5.62, 9.35], [5.1, 9.13, 9.55], [6.76, 4.58, 8.05], [7.98, 7.51, 3.79], [10.23, 10.36, 2.72], [6.18, 3.63, 0.17], [7.87, 0.42, 8.75], [0.03, 3.01, 2.47], [6.01, 10.44, 3.48], [7.11, 2.28, 5.99], [5.96, 5.14, 4.76], [0.47, 5.94, 0.28], [2.26, 9.17, 5.07], [0.0, 9.55, 7.61], [7.14, 9.41, 0.92], [5.3, 6.77, 1.69]], "O": [[8.75, 8.17, 0.33], [2.32, 3.11, 4.95], [5.13, 3.71, 9.2], [4.63, 2.18, 0.34], [4.67, 5.06, 0.56], [0.54, 2.03, 7.33], [8.02, 1.98, 10.11], [3.39, 9.42, 6.8], [6.77, 5.88, 2.85], [9.48, 5.84, 3.82], [8.09, 10.85, 2.13], [3.57, 7.52, 2.52], [1.34, 10.43, 9.04], [4.22, 0.08, 9.82], [0.74, 1.02, 3.19], [8.32, 3.59, 7.19], [0.94, 7.69, 7.75], [8.51, 0.5, 6.76], [2.63, 8.74, 0.38], [6.04, 0.9, 4.93], [10.88, 5.16, 6.86], [2.04, 3.68, 2.3], [3.96, 10.27, 4.31], [8.55, 7.0, 8.5], [9.58, 0.2, 4.56], [7.77, 3.23, 1.45], [5.13, 10.7, 1.45], [3.64, 7.71, 8.99], [0.08, 7.77, 10.2], [10.58, 4.85, 9.56], [10.32, 3.17, 4.4], [5.5, 3.82, 6.35], [4.67, 6.8, 5.2], [9.56, 9.85, 9.24], [1.03, 10.61, 6.03], [10.18, 4.65, 1.37], [7.55, 6.45, 5.64], [2.22, 5.24, 10.38], [1.8, 2.49, 9.91], [7.56, 4.9, 10.1], [7.41, 9.48, 5.0], [9.77, 8.49, 3.37], [1.1, 7.05, 1.92], [7.58, 3.76, 4.49], [5.72, 6.34, 8.19], [9.39, 9.02, 6.38], [6.18, 1.18, 7.72], [5.94, 9.14, 7.51], [10.35, 1.93, 0.73], [6.84, 10.18, 10.02], [6.43, 8.53, 2.67], [6.0, 7.72, 10.92], [1.61, 7.14, 4.86], [10.67, 10.06, 0.65], [3.94, 2.06, 3.1], [2.64, 0.64, 0.92], [1.72, 9.38, 2.91], [2.73, 4.9, 7.56], [4.07, 4.67, 3.65], [3.59, 1.54, 7.18]], "Si": [[3.12, 3.35, 3.56], [2.26, 8.22, 1.83], [4.21, 0.59, 0.42], [9.97, 8.96, 10.58], [8.69, 10.31, 5.6]], "Zn": [[8.32, 1.38, 1.02], [1.54, 6.21, 6.58], [3.59, 3.4, 6.46], [3.19, 6.34, 4.05], [1.92, 8.47, 9.52], [4.7, 1.85, 8.79], [7.6, 6.86, 10.15], [1.98, 0.71, 7.68], [0.02, 7.0, 3.57], [10.35, 6.46, 8.31], [8.31, 4.55, 2.76]]}}, "density": {"method": "The volume that VASP's r²SCAN+rVV10 gave after the learned potential's quench.", "known_error": "It was 4% from the measured density (root mean square) in 45 oxide glasses and dense films.", "g_per_cm3": 6.06}, "thermal_conductivity": {"method": "Calculated by the harmonic theory of Allen and Feldman, in r²SCAN+rVV10 without spin, by our plane-wave PAW DFT code. That relaxed the cell's atoms again at its volume, to 0.003 eV/Å, and found its force constants by perturbation theory, at 500 eV and Γ. They were interpolated to 4×4×4 wavevectors, with the long-ranged forces of the Born charges. A mode's diffusivity sums its couplings to the others by the heat flux, and we gave that sum's delta function a Gaussian's standard deviation of 1 meV, which is four spacings of the lower half of the modes. The modes have Bose–Einstein statistics, and the structure is frozen at every temperature. Anharmonicity, the long free paths of sound waves, any electrons' heat and a film's interfaces are left out.", "known_error": "It usually reads low, and it failed its check on films. For about 55 bulk oxide glasses at room temperature, it gave a median 0.8 of the measured value, and 0.65 to 1.1 for eight in ten. About a quarter of those were measured as diffusivities, which we multiplied by our own heat capacities. For 19 oxide and nitride films the median was 0.8 too, but that range was 0.5 to 1.6, and it predicted the changes between one laboratory's films no better than assuming none. In–Zn and In–Ga–Zn oxides read 0.45 to 0.75, and no oxide of Hf or Zr could be checked. Other temperatures are nearly unchecked, and the cold values can be much lower still, as Si₃N₄'s was at 100 K.", "at_300_k_w_per_m_k": 0.712, "along_x_y_and_z_at_300_k_w_per_m_k": [0.665, 0.757, 0.714], "by_temperature_w_per_m_k": {"100 K": 0.424, "150 K": 0.543, "200 K": 0.622, "250 K": 0.676, "300 K": 0.712, "400 K": 0.756, "500 K": 0.78, "600 K": 0.794}}, "dielectric_response": {"method": "Perturbation theory in r²SCAN+rVV10 by our DFT code, on a shifted 2×2×2 mesh, with the ions' part from the harmonic modes at Γ. One soft mode can dominate that part in a cell.", "known_error": "These weren't themselves checked against measurements. In 356 oxide cells both constants were a median 2% above those of a method in VASP, whose static constant erred by about 25% against measured oxides. That one was 1.6 to 1.8 times too high for five of nine films with much La or Zr, and only 0.4 to 0.6 of the four highest measured constants, those of Nb₂O₅, SrTa₂O₆, LaLuO₃ and a bismuth borate.", "electronic_dielectric_constant": 4.1, "static_dielectric_constant": 14.4, "mean_born_charges_e": {"In": 3.21, "O": -2.05, "Si": 3.23, "Zn": 2.12}}, "notes_on_the_results": {"remarks": ["1 of the 6 melts showed Bragg peaks at first, and ended amorphous only when cooled again, faster."]}, "run_times": ["r²SCAN+rVV10 relaxation, perturbation theory with a field and Allen–Feldman sums in our DFT code (102 atoms): 686 s on 16 vCPUs (AMD EPYC)."]}